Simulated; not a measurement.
{"material": "amorphous SiO₂/largely crystalline HfO₂ with an oxide layer of 50% Dy and 50% W", "family": "dipole layers between amorphous silica and largely crystalline hafnia", "design": {"dopant": "Dy", "codopant": "W", "share": 50}, "added_cations_1e14_per_cm2": {"Dy": 3.63, "W": 3.63}, "method": "Learned potentials made this structure. NEP89 quenched the two films, and PET-MAD relaxed them, and then, with every mass set to 25 u, melted the middle of the stack at 5000 K, held it at 3200 K for 4.5 ps, cooled it to 1400 K in 9 ps and then to 100 K, and relaxed it. r²SCAN in our DFT code at 500 eV (PAW, Γ point, dipole correction) then relaxed it for up to 12 steps, towards 0.12 eV/Å. Atoms tagged 0 stayed where the potentials put them, and those tagged 2 moved as one body. The undoped stacks' and crystalline oxides' values were calculated beforehand in our DFT code, with the same PAW files. A threshold shift is the vacuum step of a blank, which is the same stack with a layer of HfO₂, less this stack's. The learned potential is poor for open 4f shells, so it melted Y in place of Dy, and only the DFT relaxation tells the two apart. There Dy is trivalent, with its 4f electrons held in the core, so their levels are left out of the gap.", "check_against_measurements": "This method missed its check: for six elements, differences between mean shifts were 0.32 V off, where 0.25 was allowed and predicting no change gives 0.44. That supports a large change's direction, and not its size. The other quantities are unchecked. Measured with Dy alone, in other stacks: about −0.25 V from a 1 nm cap, of which an unknown share reached the interface (Van Elshocht et al., Journal of Vacuum Science and Technology B 27, 209, 2009). No measured shift was compared for W.", "limits": "There is no silicon channel, gate metal or fixed charge, and the layer was put at the interface by hand. The potentials have no explicit long-range electrostatics. PET-MAD's energies favour large dipoles more than r²SCAN's do, so it probably exaggerates differences between layers. The slab's free faces can set its gap. The melt's height is fixed by an assumed volume for each oxide, which the added thickness mostly repeats.", "note": "This is one small glass. Its step scatters from glass to glass by 0.6 to 1.2 V, depending on the layer, so only the mean of many is a prediction. A state's shares are as our DFT code divides it among the atoms, and another division would give other shares.", "caution": "Some of these results are doubtful; see the notes after them.", "zero_of_the_shifts": "The blank only adds HfO₂ to HfO₂, which should shift nothing, yet its vacuum step lies 0.26 ± 0.05 V from that of the stack with no layer, for an unknown cause. So the zero of these shifts is unsure by about that much, and those from the blank were mostly more negative than the measured ones.", "threshold_shift_of_all_cells_V": {"mean": -0.297, "standard_error": 0.073, "cells": 128, "mean_from_the_stack_with_no_layer": -0.032}, "r2SCAN": {"vacuum_step_hafnia_less_silica_eV": -0.946, "slab_gap_eV": 2.603, "highest_filled_state_shares": {"O": 0.96, "Si": 0.0, "Hf": 0.04, "W": 0.0, "Dy": 0.0}, "lowest_empty_state_shares": {"O": 0.39, "Si": 0.0, "Hf": 0.02, "W": 0.57, "Dy": 0.01}, "threshold_shift_V": -1.44, "largest_force_left_eV_per_angstrom": 0.109, "dopants": {"Dy": {"effective_coordination_number": 4.9, "oxygen_bond_angstrom": 2.224, "share_of_its_oxygens_on_Si": 0.38, "share_of_its_oxygens_on_Hf": 0.57}, "W": {"effective_coordination_number": 4.24, "oxygen_bond_angstrom": 1.823, "share_of_its_oxygens_on_Si": 0.17, "share_of_its_oxygens_on_Hf": 0.67}}, "Si_O_Si_bridges": 42, "oxygens_on_one_Si": 12, "O_O_bonds": 0}, "structure_from_the_learned_potentials": {"cell_angstrom": [10.5, 10.5, 30.0], "elements": "O Si Si Si O O O Si O O O Si Si O Si O Si Si Si O Si O O Si O O O Si Si O O O O O Si O O Si O O Si O O O O Si O O Si O O O O Si O Si O O O Si Si O O Si O O O O O O O O Hf O O Hf O O O O Hf O O Hf Hf O Hf O O O Hf O Hf O O O O O Hf O Hf O O O Hf O O Hf O O Hf Hf O O Hf O O O O Hf Hf O O O O Hf O Hf O O Hf O O O Hf O O O Hf O Hf O O Hf O O O W Dy O O O O O O Dy O O Dy O O O Dy O W W O O W O", "tags": "11100011111001000110111001011001110001011000001100101011000001110010000121212211121221122211111221212111221211112122221122111122221211222222112111111111111111111111111111", "positions_angstrom": [[5.996, 5.774, 14.671], [5.113, 8.776, 13.786], [6.682, 7.021, 9.005], [1.159, 3.825, 5.882], [6.919, 7.622, 5.898], [6.469, 1.469, 6.119], [10.389, 4.078, 9.794], [10.09, 3.974, 11.386], [7.547, 3.828, 14.152], [7.844, 0.885, 11.062], [4.229, 9.425, 10.98], [8.874, 3.632, 6.208], [10.361, 4.846, 8.383], [4.604, 2.593, 12.254], [3.841, 4.795, 5.686], [1.033, 4.197, 7.469], [7.846, 0.888, 6.797], [7.238, 1.55, 9.723], [3.259, 10.23, 10.028], [4.77, 3.497, 5.287], [7.417, 4.57, 10.621], [10.185, 0.822, 10.144], [0.905, 10.15, 15.944], [8.081, 8.376, 6.782], [1.217, 0.791, 8.119], [8.688, 4.774, 11.624], [1.856, 8.238, 7.3], [1.853, 0.359, 17.036], [0.62, 10.375, 9.306], [8.982, 2.022, 6.501], [10.392, 9.069, 8.751], [6.132, 4.755, 11.568], [5.991, 7.592, 10.343], [8.884, 9.301, 15.71], [2.26, 1.358, 7.016], [3.602, 4.779, 7.285], [3.718, 9.927, 8.509], [9.408, 0.974, 11.549], [2.317, 4.683, 5.094], [7.592, 3.15, 9.828], [4.435, 2.304, 10.675], [7.567, 8.204, 8.341], [1.594, 2.268, 5.867], [10.159, 4.002, 5.256], [4.715, 6.122, 5.364], [6.066, 3.047, 6.17], [6.157, 8.34, 14.921], [5.628, 1.486, 9.922], [0.318, 7.854, 7.775], [0.245, 6.421, 8.549], [1.763, 9.714, 10.246], [8.157, 9.908, 6.24], [9.976, 10.386, 18.027], [4.162, 3.597, 8.227], [9.823, 2.488, 11.979], [5.281, 8.372, 11.5], [7.372, 3.883, 5.646], [3.384, 2.216, 7.828], [7.768, 0.681, 8.382], [3.17, 9.232, 7.133], [5.41, 7.195, 6.374], [4.12, 3.685, 9.836], [7.501, 5.734, 9.495], [10.103, 9.421, 16.683], [5.585, 6.609, 7.889], [2.811, 0.039, 6.24], [3.198, 1.27, 10.532], [9.612, 7.793, 6.654], [8.996, 4.578, 7.53], [4.389, 8.449, 6.442], [5.712, 3.369, 7.742], [6.227, 9.256, 12.546], [4.243, 10.444, 24.478], [6.117, 1.368, 16.609], [5.716, 10.446, 23.093], [4.234, 8.61, 18.3], [2.951, 8.702, 24.85], [8.236, 6.944, 22.898], [3.016, 1.289, 16.325], [2.575, 7.347, 18.902], [7.886, 3.452, 20.817], [8.239, 3.445, 22.9], [0.045, 6.588, 19.575], [4.243, 3.445, 24.48], [6.827, 5.198, 23.384], [7.889, 6.463, 19.074], [6.012, 5.666, 19.439], [5.71, 6.946, 23.091], [0.144, 1.694, 24.901], [0.144, 8.696, 24.903], [5.233, 4.414, 13.304], [6.943, 5.303, 21.262], [5.755, 1.675, 18.716], [4.414, 3.02, 17.601], [1.841, 5.176, 21.224], [2.99, 10.446, 22.892], [5.391, 8.694, 24.906], [7.96, 6.139, 16.174], [9.495, 3.445, 24.481], [1.176, 1.747, 17.724], [1.577, 5.199, 23.379], [1.535, 2.427, 21.004], [7.022, 1.711, 21.294], [6.68, 3.676, 19.191], [1.58, 1.697, 23.377], [0.459, 6.948, 23.088], [4.317, 5.074, 20.45], [6.83, 1.695, 23.386], [4.894, 7.476, 19.846], [4.465, 2.025, 20.177], [0.862, 8.45, 19.331], [8.738, 6.996, 20.835], [5.715, 3.446, 23.094], [9.416, 4.894, 21.041], [1.58, 8.698, 23.376], [0.464, 10.447, 23.087], [0.142, 5.196, 24.903], [5.389, 5.196, 24.906], [5.296, 2.871, 14.706], [3.312, 3.352, 20.869], [9.493, 6.946, 24.48], [8.241, 10.439, 22.9], [2.291, 3.839, 18.944], [0.055, 7.997, 17.336], [3.379, 4.894, 13.562], [9.429, 1.915, 18.094], [2.988, 3.448, 22.896], [9.498, 10.443, 24.48], [8.202, 5.198, 24.854], [8.204, 1.698, 24.855], [0.427, 3.971, 20.177], [2.948, 5.201, 24.85], [10.038, 5.09, 14.815], [6.162, 8.027, 17.506], [6.829, 8.696, 23.384], [2.984, 6.955, 22.894], [0.463, 3.448, 23.088], [2.952, 1.698, 24.849], [4.24, 6.947, 24.479], [5.392, 1.695, 24.906], [3.126, 6.803, 20.764], [9.508, 2.364, 20.107], [8.202, 8.695, 24.856], [1.562, 4.328, 13.97], [8.305, 6.898, 13.467], [7.704, 1.098, 18.74], [8.498, 2.483, 16.331], [2.678, 3.041, 17.355], [3.628, 1.454, 14.03], [2.347, 9.781, 18.135], [1.787, 2.466, 13.908], [5.059, 10.313, 18.72], [9.638, 10.342, 12.63], [3.946, 7.512, 16.345], [0.746, 4.682, 12.226], [8.21, 9.249, 13.728], [10.132, 3.941, 18.234], [7.242, 8.488, 21.236], [8.113, 10.325, 20.64], [2.209, 4.204, 16.129], [4.054, 9.881, 14.139], [5.484, 5.5, 17.422], [9.596, 6.008, 17.719], [9.698, 8.808, 20.446], [6.99, 2.157, 15.299], [5.599, 6.882, 16.241], [1.861, 8.424, 21.126], [4.589, 7.561, 12.758], [8.305, 5.497, 14.53], [7.311, 0.857, 14.202]]}, "structure_after_r2SCAN": {"cell_angstrom": [10.5, 10.5, 30.0], "elements": "O Si Si Si O O O Si O O O Si Si O Si O Si Si Si O Si O O Si O O O Si Si O O O O O Si O O Si O O Si O O O O Si O O Si O O O O Si O Si O O O Si Si O O Si O O O O O O O O Hf O O Hf O O O O Hf O O Hf Hf O Hf O O O Hf O Hf O O O O O Hf O Hf O O O Hf O O Hf O O Hf Hf O O Hf O O O O Hf Hf O O O O Hf O Hf O O Hf O O O Hf O O O Hf O Hf O O Hf O O O W Dy O O O O O O Dy O O Dy O O O Dy O W W O O W O", "tags": "11100011111001000110111001011001110001011000001100101011000001110010000121212211121221122211111221212111221211112122221122111122221211222222112111111111111111111111111111", "positions_angstrom": [[6.271, 5.716, 14.715], [5.353, 8.761, 13.842], [6.687, 7.016, 9.006], [1.159, 3.825, 5.882], [6.919, 7.622, 5.898], [6.469, 1.469, 6.119], [10.473, 4.095, 9.806], [10.188, 3.958, 11.406], [7.895, 3.8, 14.236], [7.894, 0.9, 11.072], [4.268, 9.416, 11.02], [8.874, 3.632, 6.208], [10.361, 4.846, 8.383], [4.682, 2.599, 12.272], [3.841, 4.795, 5.686], [1.033, 4.197, 7.469], [7.846, 0.888, 6.797], [7.28, 1.559, 9.732], [3.298, 10.218, 10.049], [4.77, 3.497, 5.287], [7.501, 4.574, 10.626], [10.207, 0.831, 10.113], [1.246, 10.065, 16.018], [8.081, 8.376, 6.782], [1.217, 0.791, 8.119], [8.791, 4.772, 11.602], [1.856, 8.238, 7.3], [2.174, 0.277, 17.125], [0.643, 10.365, 9.303], [8.982, 2.022, 6.501], [10.392, 9.069, 8.751], [6.237, 4.742, 11.606], [5.989, 7.586, 10.342], [9.261, 9.179, 15.686], [2.26, 1.358, 7.016], [3.602, 4.779, 7.285], [3.718, 9.927, 8.509], [9.465, 0.964, 11.536], [2.317, 4.683, 5.094], [7.649, 3.156, 9.821], [4.478, 2.308, 10.696], [7.567, 8.204, 8.341], [1.594, 2.268, 5.867], [10.159, 4.002, 5.256], [4.715, 6.122, 5.364], [6.066, 3.047, 6.17], [6.435, 8.301, 14.93], [5.674, 1.498, 9.942], [0.318, 7.854, 7.775], [0.245, 6.421, 8.549], [1.792, 9.714, 10.244], [8.157, 9.908, 6.24], [10.229, 10.326, 18.032], [4.162, 3.597, 8.227], [9.898, 2.467, 11.98], [5.361, 8.391, 11.534], [7.372, 3.883, 5.646], [3.384, 2.216, 7.828], [7.768, 0.681, 8.382], [3.17, 9.232, 7.133], [5.41, 7.195, 6.374], [4.143, 3.678, 9.841], [7.531, 5.747, 9.503], [10.428, 9.33, 16.727], [5.585, 6.609, 7.889], [2.811, 0.039, 6.24], [3.252, 1.257, 10.555], [9.612, 7.793, 6.654], [8.996, 4.578, 7.53], [4.389, 8.449, 6.442], [5.712, 3.369, 7.742], [6.388, 9.24, 12.54], [4.638, 10.318, 24.571], [6.413, 1.357, 16.629], [6.11, 10.32, 23.186], [4.58, 8.52, 18.389], [3.346, 8.576, 24.943], [8.63, 6.818, 22.991], [3.319, 1.225, 16.407], [2.929, 7.234, 18.996], [8.237, 3.332, 20.911], [8.634, 3.319, 22.993], [0.388, 6.486, 19.64], [4.638, 3.319, 24.573], [7.222, 5.072, 23.477], [8.236, 6.373, 19.167], [6.373, 5.547, 19.537], [6.105, 6.82, 23.184], [0.539, 1.569, 24.994], [0.539, 8.57, 24.996], [5.393, 4.408, 13.362], [7.302, 5.188, 21.347], [6.071, 1.603, 18.743], [4.699, 2.985, 17.642], [2.207, 5.053, 21.31], [3.385, 10.32, 22.985], [5.786, 8.568, 24.999], [8.211, 6.169, 16.253], [9.89, 3.319, 24.574], [1.491, 1.655, 17.829], [1.972, 5.074, 23.472], [1.902, 2.303, 21.092], [7.403, 1.593, 21.393], [7.047, 3.582, 19.256], [1.975, 1.571, 23.47], [0.854, 6.822, 23.181], [4.679, 4.957, 20.524], [7.225, 1.569, 23.479], [5.256, 7.373, 19.913], [4.839, 1.951, 20.243], [1.23, 8.334, 19.423], [9.111, 6.895, 20.922], [6.11, 3.32, 23.186], [9.773, 4.78, 21.119], [1.974, 8.572, 23.469], [0.859, 10.321, 23.18], [0.537, 5.071, 24.996], [5.784, 5.07, 24.999], [5.596, 2.827, 14.678], [3.664, 3.243, 20.962], [9.888, 6.82, 24.573], [8.636, 10.313, 22.993], [2.61, 3.769, 19.035], [0.368, 7.922, 17.423], [3.541, 4.849, 13.647], [9.722, 1.845, 18.148], [3.383, 3.322, 22.989], [9.893, 10.317, 24.572], [8.596, 5.072, 24.947], [8.599, 1.572, 24.948], [0.772, 3.842, 20.26], [3.343, 5.075, 24.943], [10.314, 5.088, 14.989], [6.51, 8.011, 17.548], [7.224, 8.57, 23.476], [3.378, 6.829, 22.987], [0.858, 3.322, 23.181], [3.346, 1.572, 24.942], [4.635, 6.821, 24.572], [5.787, 1.569, 24.999], [3.497, 6.686, 20.853], [9.853, 2.246, 20.172], [8.596, 8.569, 24.949], [1.716, 4.264, 14.051], [8.613, 6.834, 13.511], [8.004, 1.021, 18.809], [8.801, 2.418, 16.373], [2.957, 2.979, 17.435], [3.861, 1.439, 14.105], [2.661, 9.69, 18.219], [1.977, 2.415, 14.016], [5.344, 10.259, 18.719], [9.751, 10.295, 12.563], [4.278, 7.426, 16.445], [0.834, 4.602, 12.32], [8.438, 9.168, 13.762], [10.442, 3.854, 18.313], [7.627, 8.374, 21.315], [8.495, 10.224, 20.729], [2.437, 4.125, 16.208], [4.331, 9.881, 14.252], [5.856, 5.458, 17.492], [9.904, 5.931, 17.79], [10.079, 8.712, 20.535], [7.304, 2.122, 15.322], [5.948, 6.835, 16.315], [2.233, 8.301, 21.217], [4.74, 7.576, 12.831], [8.581, 5.48, 14.63], [7.626, 0.799, 14.251]]}, "notes_on_the_results": {"known_limit": "Where our DFT code holds a lanthanide's 4f shell in the core, it uses pslibrary's PAW files with an added f projector. That projector was set by agreement with VASP, so a repeat in VASP isn't wholly independent. "}, "run_times": ["melt and quench of 2 cells with the learned potential PET-MAD, 64 runs (170 atoms): 2,054 to 5,430 s each on 4 vCPUs (AMD EPYC, Intel Xeon).", "r²SCAN relaxation in our DFT code, 128 runs (170 atoms): 115 to 960 s each on 16 vCPUs (AMD EPYC, Intel Xeon).", "HSE06 single point in our DFT code, 4 runs (170 atoms): 704 to 1,156 s each on 16 vCPUs (AMD EPYC, Intel Xeon)."]}